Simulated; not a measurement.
{"material": "Au(111) on Y₂SiO₅(001) (X2 oxyorthosilicate structure)", "family": "metal films on oxides and halides", "design": {"metal": "Au(111)", "substrate": "Y2SiO5(001)"}, "interface": "Au(111) on Y₂SiO₅(001) (X2 oxyorthosilicate structure)", "metal_structure": "fcc", "model": "A clean film on a clean face, at 0 K. It is strained to a common cell with at least six of its atoms to a layer, and never to a smaller one or a multiple of that, even where the two lattices match, so it usually meets the face at many different sites. The work of adhesion is the work to part them, or twice the metal's surface energy if that is less. The contact angle follows from it by the Young–Dupré equation.", "method": "r²SCAN+rVV10 with PAW at 450 eV, in the DFT code. The learned potential PET-MAD searched for the face's reconstruction and the film's placing, and DFT relaxed the lowest that it found, with the ceramic's lower half held and the film's outer layers rigid. There is no dipole correction. Each material's crystal and surface energy, and an insulator's band edges, were calculated once beforehand, and aren't among this design's timed runs.", "check_against_measurements": {"summary": "The work of adhesion was compared with published wetting, mostly read at second hand (Harding 1970, Ogino 1973, Li 1992, Gladkikh 2015, and others). Nearly all is of liquid drops, whose works were divided by 0.78, the median ratio of the liquids' measured tensions to the calculated surface energies. On 46 pairs, changes were 0.73 J/m² off, against 0.84 for predicting none, but changes of substrate alone were no better than predicting none, and Fe, Co and Ni on silica came out about 1 J/m² too low. So the least change is supported only for a change of metal. A single contact angle, fitted to all pairs, does better, at 0.60. Pairs that reacted in the laboratory were left out, though some are allowed here, such as Ti on MgO. The angle was not scored, and the height and the barrier are unchecked. Three pairs that were found later, on Y₂O₃ and BaTiO₃, were missed by 0.4 to 0.6 J/m², and leave those figures nearly as they are. Only 16 of the listed crystals were compared, so the rest are unchecked, as are films of Sb, Bi and compounds.", "properties": {"work of adhesion": {"bar": "missed, with an error in a change of 0.73 J/m² where at most 0.45 was allowed, and 73% of signs right where 80% were needed", "least_change_taken_as_resolved": "0.8 J/m²"}}, "failed": {"a work of adhesion's change between two substrates": "an error in a change of 0.68 J/m², against a bar of 0.45 and 0.60 for predicting no change"}}, "work_of_adhesion_J_per_m2": 0.76, "work_to_part_J_per_m2": 0.76, "work_to_part_before_sides_relax_J_per_m2": 0.88, "work_to_part_by_PET_MAD_J_per_m2": 0.42, "given_back_as_sides_relax_J_per_m2": {"film": 0.05, "ceramic": 0.07}, "contact_angle_degrees": 112, "metal_surface_energy_J_per_m2": 1.22, "ceramic_surface_energy_mean_of_both_faces_J_per_m2": 1.57, "first_layer_above_highest_ceramic_atom_angstrom": 2.41, "first_layer_to_nearest_ceramic_atom": {"Au–Y": {"least_angstrom": 2.83, "mean_angstrom": 3.56, "film_atoms": 13, "film_atoms_near_the_least": 3, "near_means_within_angstrom": 0.35}, "Au–O": {"least_angstrom": 2.29, "mean_angstrom": 3.17, "film_atoms": 13, "film_atoms_near_the_least": 2, "near_means_within_angstrom": 0.35}, "Au–Si": {"least_angstrom": 3.5, "mean_angstrom": 4.41, "film_atoms": 13, "film_atoms_near_the_least": 3, "near_means_within_angstrom": 0.35}}, "in_the_top_angstrom_of_a_cell_of_the_bare_face": "4 O and 1 Y", "area_angstrom2": 96.4, "film_principal_strains": [0.0434, -0.0238], "angle_as_laid_between_film_shortest_in_plane_bond_and_face_shortest_repeat_degrees": 11.1, "k_mesh": [3, 2, 1], "electron_barrier_with_HSE06_edges_eV": 4.24, "ceramic_HSE06_gap_on_its_mesh_eV": 6.59, "barrier_range_over_the_middle_atoms_eV": 0.65, "barrier_definition": "The bulk's HSE06 conduction edge, lined up on the electrostatic potential at the slab's middle atoms, less the slab's r²SCAN+rVV10 Fermi level. The range is the span of those atoms' line-ups. That span is between single sites of a thin, relaxed slab, and isn't the mean's error. In 173 test designs the innermost atoms alone moved the mean by at most about 0.25 eV.", "bulk_HSE06_and_r2SCAN_edges_seconds_on_16_CPUs": 223, "crystals": ["Y₂SiO₅ is indexed in C2/c, with a = 14.403 Å, b = 6.693 Å, c = 10.373 Å, β = 122.2°, as DFT relaxed it. It started from the Crystallography Open Database's entry 1542007, which PET-MAD relaxed first."], "structure_relaxed_by_PET_MAD": {"cell_angstrom": [[-5.12, -6.069, 0.0], [10.761, -6.069, 0.0], [0.0, 0.0, 28.257]], "elements": ["Y", "Y", "O", "O", "O", "O", "O", "O", "Y", "Y", "O", "O", "O", "O", "Si", "Si", "Si", "Si", "O", "O", "O", "O", "Y", "Y", "O", "O", "O", "O", "O", "O", "Y", "Y", "Y", "Y", "O", "O", "O", "O", "O", "O", "Y", "Y", "O", "O", "O", "O", "Si", "Si", "Si", "Si", "O", "O", "O", "O", "Y", "Y", "O", "O", "O", "O", "O", "O", "Y", "Y", "Au", "Au", "Au", "Au", "Au", "Au", "Au", "Au", "Au", "Au", "Au", "Au", "Au", "Au", "Au", "Au", "Au", "Au", "Au", "Au", "Au", "Au", "Au", "Au", "Au", "Au", "Au", "Au", "Au", "Au", "Au", "Au", "Au", "Au", "Au", "Au", "Au", "Au", "Au", "Au", "Au", "Au", "Au", "Au", "Au", "Au", "Au", "Au", "Au", "Au", "Au", "Au"], "positions_angstrom": [[4.06, -7.128, 5.669], [1.24, -1.059, 5.669], [9.755, -6.316, 5.5], [1.814, -6.316, 5.5], [4.985, -9.04, 5.752], [2.164, -2.97, 5.752], [-3.149, -5.138, 6.25], [4.792, -5.138, 6.25], [0.795, -4.426, 6.514], [3.616, -10.495, 6.514], [7.777, -7.99, 6.462], [-0.164, -7.99, 6.462], [-0.293, -2.395, 6.711], [2.528, -8.464, 6.711], [9.219, -7.388, 6.63], [1.278, -7.388, 6.63], [-2.506, -5.522, 7.696], [5.435, -5.522, 7.696], [5.044, -7.14, 7.769], [-2.897, -7.14, 7.769], [-0.93, -5.231, 7.824], [7.011, -5.231, 7.824], [6.379, -9.077, 7.683], [3.559, -3.008, 7.683], [9.441, -6.542, 8.027], [1.5, -6.542, 8.027], [1.505, -3.737, 8.432], [4.325, -9.806, 8.432], [-3.4, -4.798, 8.832], [4.541, -4.798, 8.832], [0.383, -1.705, 9.018], [3.204, -7.774, 9.018], [0.487, -5.242, 9.648], [8.423, -5.252, 9.646], [7.011, -8.316, 9.699], [-0.931, -8.349, 9.703], [-0.622, -3.249, 10.306], [2.181, -9.32, 10.353], [10.175, -6.417, 10.537], [2.247, -6.414, 10.554], [-2.693, -3.968, 11.016], [5.223, -3.966, 11.012], [4.613, -7.877, 10.877], [1.795, -1.813, 10.868], [-1.372, -5.978, 10.868], [6.564, -5.963, 10.901], [6.199, -7.584, 10.89], [-1.741, -7.594, 10.885], [2.452, -5.724, 12.016], [5.271, -11.791, 11.993], [1.161, -4.7, 12.031], [3.973, -10.767, 12.004], [-4.072, -5.099, 12.246], [3.871, -5.098, 12.275], [0.182, -2.692, 12.276], [3.027, -8.762, 12.291], [6.979, -8.088, 12.237], [-0.952, -8.085, 12.232], [-1.336, -4.082, 12.914], [6.621, -4.097, 13.068], [9.874, -6.873, 13.057], [1.944, -6.894, 13.073], [-0.406, -6.043, 13.013], [7.597, -6.105, 13.022], [1.051, -9.987, 15.318], [-2.925, -13.207, 15.576], [-1.77, -10.439, 15.562], [2.72, -12.373, 15.866], [3.922, -9.486, 15.545], [-0.087, -12.824, 15.548], [5.565, -11.855, 15.61], [1.604, -15.146, 15.573], [7.242, -14.211, 15.531], [8.383, -11.412, 15.564], [4.418, -14.691, 15.644], [10.045, -13.747, 15.632], [6.151, -16.936, 15.701], [-0.172, -11.077, 17.893], [0.913, -8.343, 17.894], [-3.039, -11.585, 18.02], [1.412, -13.489, 18.079], [2.615, -10.58, 18.012], [-1.395, -13.896, 17.978], [4.325, -12.984, 18.069], [5.438, -10.193, 17.996], [6.008, -15.296, 18.047], [7.157, -12.521, 17.988], [3.153, -15.798, 18.0], [8.834, -14.873, 18.026], [9.982, -12.062, 18.021], [-1.521, -12.23, 20.39], [-0.38, -9.429, 20.39], [0.762, -6.628, 20.39], [0.174, -14.565, 20.39], [1.316, -11.763, 20.39], [2.458, -8.962, 20.39], [3.012, -14.098, 20.39], [4.153, -11.296, 20.39], [4.707, -16.432, 20.39], [5.849, -13.631, 20.39], [6.99, -10.83, 20.39], [7.544, -15.965, 20.39], [8.686, -13.164, 20.39], [1.131, -10.052, 22.757], [-2.848, -13.32, 22.757], [-1.706, -10.518, 22.757], [2.827, -12.386, 22.757], [3.968, -9.585, 22.757], [-0.01, -12.853, 22.757], [5.664, -11.919, 22.757], [1.685, -15.187, 22.757], [7.36, -14.253, 22.757], [8.501, -11.452, 22.757], [4.522, -14.72, 22.757], [10.197, -13.786, 22.757], [6.218, -17.055, 22.757]]}, "structure_relaxed_by_DFT": {"cell_angstrom": [[-5.12, -6.069, 0.0], [10.761, -6.069, 0.0], [0.0, 0.0, 28.257]], "elements": ["Y", "Y", "O", "O", "O", "O", "O", "O", "Y", "Y", "O", "O", "O", "O", "Si", "Si", "Si", "Si", "O", "O", "O", "O", "Y", "Y", "O", "O", "O", "O", "O", "O", "Y", "Y", "Y", "Y", "O", "O", "O", "O", "O", "O", "Y", "Y", "O", "O", "O", "O", "Si", "Si", "Si", "Si", "O", "O", "O", "O", "Y", "Y", "O", "O", "O", "O", "O", "O", "Y", "Y", "Au", "Au", "Au", "Au", "Au", "Au", "Au", "Au", "Au", "Au", "Au", "Au", "Au", "Au", "Au", "Au", "Au", "Au", "Au", "Au", "Au", "Au", "Au", "Au", "Au", "Au", "Au", "Au", "Au", "Au", "Au", "Au", "Au", "Au", "Au", "Au", "Au", "Au", "Au", "Au", "Au", "Au", "Au", "Au", "Au", "Au", "Au", "Au", "Au", "Au", "Au", "Au"], "positions_angstrom": [[4.06, -7.128, 5.669], [1.24, -1.059, 5.669], [9.755, -6.316, 5.5], [1.814, -6.316, 5.5], [4.985, -9.04, 5.752], [2.164, -2.97, 5.752], [-3.149, -5.138, 6.25], [4.792, -5.138, 6.25], [0.795, -4.426, 6.514], [3.616, -10.495, 6.514], [7.777, -7.99, 6.462], [-0.164, -7.99, 6.462], [-0.293, -2.395, 6.711], [2.528, -8.464, 6.711], [9.219, -7.388, 6.63], [1.278, -7.388, 6.63], [-2.506, -5.522, 7.696], [5.435, -5.522, 7.696], [5.044, -7.14, 7.769], [-2.897, -7.14, 7.769], [-0.93, -5.231, 7.824], [7.011, -5.231, 7.824], [6.379, -9.077, 7.683], [3.559, -3.008, 7.683], [9.441, -6.542, 8.027], [1.5, -6.542, 8.027], [1.505, -3.737, 8.432], [4.325, -9.806, 8.432], [-3.4, -4.798, 8.832], [4.541, -4.798, 8.832], [0.383, -1.705, 9.018], [3.204, -7.774, 9.018], [0.486, -5.247, 9.634], [8.417, -5.257, 9.628], [7.006, -8.324, 9.706], [-0.942, -8.354, 9.711], [-0.629, -3.256, 10.302], [2.162, -9.322, 10.338], [10.152, -6.448, 10.564], [2.242, -6.43, 10.582], [-2.703, -3.97, 10.976], [5.208, -3.974, 10.991], [4.61, -7.876, 10.878], [1.79, -1.804, 10.876], [-1.378, -5.975, 10.865], [6.552, -5.963, 10.89], [6.196, -7.586, 10.892], [-1.745, -7.592, 10.89], [2.438, -5.712, 12.031], [5.259, -11.774, 11.995], [1.155, -4.682, 12.025], [3.963, -10.748, 11.986], [-4.086, -5.07, 12.234], [3.858, -5.089, 12.308], [0.164, -2.672, 12.254], [3.003, -8.745, 12.25], [6.974, -8.073, 12.248], [-0.961, -8.075, 12.243], [-1.344, -4.071, 12.915], [6.605, -4.087, 13.022], [9.877, -6.834, 13.093], [1.918, -6.887, 13.088], [-0.415, -6.037, 12.989], [7.584, -6.084, 12.986], [1.047, -9.987, 15.267], [-2.925, -13.203, 15.477], [-1.781, -10.432, 15.448], [2.688, -12.42, 15.798], [3.889, -9.507, 15.474], [-0.096, -12.833, 15.468], [5.531, -11.871, 15.483], [1.571, -15.169, 15.44], [7.219, -14.219, 15.454], [8.368, -11.435, 15.48], [4.392, -14.743, 15.52], [10.024, -13.754, 15.562], [6.146, -16.947, 15.633], [-0.173, -11.086, 17.775], [0.902, -8.35, 17.785], [-3.032, -11.585, 17.884], [1.391, -13.517, 17.945], [2.612, -10.594, 17.878], [-1.418, -13.903, 17.845], [4.332, -12.996, 17.921], [5.435, -10.211, 17.847], [5.992, -15.291, 17.906], [7.154, -12.527, 17.848], [3.138, -15.803, 17.86], [8.823, -14.886, 17.892], [9.983, -12.058, 17.893], [-1.495, -12.231, 20.192], [-0.354, -9.43, 20.192], [0.788, -6.629, 20.192], [0.2, -14.566, 20.192], [1.342, -11.764, 20.192], [2.484, -8.963, 20.192], [3.038, -14.099, 20.192], [4.179, -11.298, 20.192], [4.733, -16.433, 20.192], [5.875, -13.632, 20.192], [7.016, -10.831, 20.192], [7.57, -15.966, 20.192], [8.712, -13.165, 20.192], [1.157, -10.053, 22.559], [-2.822, -13.321, 22.559], [-1.68, -10.52, 22.559], [2.853, -12.387, 22.559], [3.994, -9.586, 22.559], [0.016, -12.854, 22.559], [5.69, -11.92, 22.559], [1.711, -15.188, 22.559], [7.386, -14.255, 22.559], [8.527, -11.453, 22.559], [4.548, -14.721, 22.559], [10.223, -13.788, 22.559], [6.244, -17.056, 22.559]]}, "run_times": ["search of a film's placings with PET-MAD (116 atoms): 82 s on 16 vCPUs (Intel Xeon).", "r²SCAN+rVV10 relaxation of a slab, 5 runs (52 to 116 atoms): 70 to 272 s each on 16 vCPUs (AMD EPYC, Intel Xeon).", "r²SCAN+rVV10 levels of a slab (116 atoms): 75 s on 16 vCPUs (AMD EPYC)."]}